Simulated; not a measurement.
{"formula": "La2Rh4Sn3Ge", "space_group": "P-4m2", "property": "plasma frequency and Fermi velocity", "method": {"name": "r²SCAN", "program": "The DFT code and BoltzTraP2 26.3.1", "known_error": "In our tests on 28 metals, its plasma frequencies missed the measured ones by 13% in the median and were mostly too high, most of all in the magnets Fe and FeSn, at 1.7 and 2.6 times the measured."}, "notes": ["BoltzTraP2 interpolated the bands from 252 irreducible k-points. The sums over the Fermi surface are at 300 K, without spin–orbit coupling. The plasma frequency is Drude's, unscreened. All electrons are taken to have one mean free path λ, which isn't calculated. Correlations that make electrons heavier are left out."], "structure": {"cell": {"a": 4.475, "c": 10.549}, "sites": [["La", "2g", 0, 0.5, 0.2582], ["Rh", "1a", 0, 0, 0], ["Rh", "1b", 0.5, 0.5, 0], ["Rh", "2g", 0, 0.5, 0.6223], ["Sn", "1c", 0.5, 0.5, 0.5], ["Sn", "2g", 0, 0.5, 0.8693], ["Ge", "1d", 0, 0, 0.5]], "relaxed_in": "r²SCAN", "starting_structure": "a calculated one from the Alexandria database"}, "values": {"plasma_frequency_eV": 3.83, "rms_fermi_velocity_1e5_m_per_s": 4.43, "resistivity_times_mean_free_path_1e-16_ohm_m2": 15.7, "lowest_plasma_frequency_eV": 2.31, "highest_plasma_frequency_eV": 4.4, "resistivity_times_mean_free_path_along_best_axis_1e-16_ohm_m2": 12.0, "resistivity_times_mean_free_path_along_worst_axis_1e-16_ohm_m2": 42.1}, "ground_state": {"method": "r²SCAN", "program": "dft", "energy_above_hull_meV_per_atom": 42, "magnetic_order": "none"}, "notes_on_the_results": {"notes": ["The plasma frequency is 4.40 eV in the ab plane and 2.31 along c, with a root mean square of 3.83. On their own k-mesh, these sums have 0.60 states per eV and atom at the Fermi level.", "The resistivity times λ is 12.0 × 10⁻¹⁶ Ω m² in the ab plane and 42.1 along c, with a harmonic mean of 15.7."]}, "run_times": {"this_property": ["r²SCAN single point with band energies (10 atoms, 200 k-points, bands at 50 k-points): 27 s on 4 vCPUs (AMD EPYC).", "r²SCAN single point with band energies, 4 runs (10 atoms, 200 k-points): from 13 s (bands at 105 k-points) to 35 s (bands at 320 k-points) on 16 vCPUs (AMD EPYC), summing to 1.7 min.", "BoltzTraP2, band interpolation and Boltzmann transport, 3 runs (10 atoms, 9 bands): from 3 s (50 irreducible k-points) to 3 s (252 irreducible k-points) on 4 vCPUs (AMD EPYC), summing to 9 s.", "Together these used 29 vCPU-minutes."]}}